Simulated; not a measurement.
{"molecule": "TiCpF2", "what": "The cross section and rate for the ionisation of (cyclopentadienyl)difluorotitanium by electrons, with its polarisability, in the gas", "formula": "C5H5F2Ti", "ligands": {"Cp": "cyclopentadienyl"}, "about": "Each species is calculated as one molecule in vacuum, in its lowest form found. Molecules are chosen to fill series, and some have never been made.", "series": ["The ions of MCpF2, in the gas", "The ions of TiF2X, in the gas", "The ions of TiCpX2, in the gas", "The ions of TiCpFₙ, in the gas"], "method": {"structure": "The lowest form found of the neutral, a doublet, from starts that the learned potential OrbMol-v2 proposed. It was relaxed in ωB97X-D3(BJ), in PySCF.", "cross_section": "The binary-encounter-Bethe (BEB) model of Kim and Rudd (Phys. Rev. A 50, 3954), a formula with no fitted constant, on the binding and kinetic energies of Hartree–Fock orbitals from PySCF 2.15.1. Those are in def2-TZVP. The level with the largest share (97%) of the orbital that ωB97X-D3(BJ)'s ion lacks is moved to ωB97M-V's vertical ionisation energy, as is any that lies above that, and the others keep Hartree–Fock's energies, which are often too deep. The rates depend strongly on those levels, so they're rougher than the peak. It's the total over all the ions that a collision gives, but leaves out excitation followed by autoionisation. Orbitals of like energies are listed together. Atoms beyond Ne have that basis uncontracted, and SBKJC core potentials, after Huo and Kim (Chem. Phys. Lett. 319, 576). Ionisation from those cores is left out.", "on_G₀W₀'s_levels": "The same sum, on ωB97X-D3(BJ)'s orbitals in that basis, with their binding energies from PySCF's G₀W₀ (density-fitted, by analytic continuation), and with no level moved. Each estimates a band of the photoelectron spectrum, without spin–orbit coupling, though beyond about 20 eV a real band often breaks up into satellites. Levels that DFT puts deeper than 40 eV only keep DFT's energies, and are marked so. A level's make-up is Löwdin's, in the free atoms' orbitals. Each spin has levels of its own, which only roughly stand for the ion's multiplets.", "dipole_and_polarisability": "ωB97M-V without its VV10 term, in PySCF, with all electrons in x2c-TZVPPall and diffuse functions. The polarisability is the electronic part alone, from the dipole in small static fields."}, "checks_against_measurements": ["On 1 measured peak cross section of a transition metal's compound, BEB on Hartree–Fock's levels is off by 0.30 Å² (2.0%), but that is too few to judge. BEB on G₀W₀'s levels is off by 9.7%.", "The rates, and the cross sections away from the peak, aren't checked.", "On 23 measured first photoelectron bands of transition metals' compounds (mostly closed shells), G₀W₀ is off by a mean of 0.25 eV (2.6%) and at most 0.7 eV, which passes the limit of 5% that was set beforehand. Their deeper levels aren't checked.", "On 16 measured polarisabilities (of hydrides, halides, three metallocenes and OsO4), ωB97M-V is off by a mean of 0.31 Å³ (3.6%), which passes the limit of 6% that was set beforehand, as do its trends. It had no case like this one, so this counts as unchecked."], "vertical_ionisation_energy_eV": {"ωB97M-V": 7.98, "PBE0-D3(BJ)": 7.87, "r²SCAN-D4": 7.62, "B2GP-PLYP-D3(BJ)": 7.71, "CCSD(T)": 7.81}, "Hartree–Fock_orbitals_[binding_eV,kinetic_eV,electrons]": [[9.8, 33.6, 2], [10.0, 31.6, 2], [12.2, 103.1, 1, "moved to the ionisation energy"], [15.0, 37.0, 4], [15.3, 31.2, 2], [15.7, 37.3, 4], [16.2, 78.6, 6], [16.5, 79.1, 2], [17.1, 82.3, 3], [17.4, 80.2, 1], [20.0, 26.4, 2], [20.8, 35.9, 4], [26.9, 41.5, 4], [32.7, 38.8, 2], [40.6, 107.0, 4], [49.1, 66.2, 1], [50.2, 64.9, 1], [51.6, 65.2, 2], [52.7, 65.7, 2], [80.4, 37.2, 1], [82.3, 37.2, 1], [306.4, 435.9, 10], [713.8, 1013.4, 4]], "BEB_cross_section_Å²": {"8 eV": 0.000967, "10 eV": 0.129, "12 eV": 0.769, "15 eV": 1.65, "20 eV": 4.23, "30 eV": 8.85, "50 eV": 13.2, "70 eV": 14.5, "100 eV": 14.7, "200 eV": 12.4, "500 eV": 7.66, "1000 eV": 4.75}, "its_peak": {"eV": 88, "Å²": 14.8}, "BEB_rate_coefficient_for_Maxwellian_electrons_m³_per_s": {"kT = 2 eV": {"value": 3.7e-16, "with_the_methods'_highest_and_lowest_ionisation_energies": [3.7e-16, 3.9e-16]}, "kT = 3 eV": {"value": 2.6e-15, "with_the_methods'_highest_and_lowest_ionisation_energies": [2.6e-15, 2.7e-15]}, "kT = 5 eV": {"value": 1.7e-14, "with_the_methods'_highest_and_lowest_ionisation_energies": [1.7e-14, 1.7e-14]}, "kT = 10 eV": {"value": 8.9e-14, "with_the_methods'_highest_and_lowest_ionisation_energies": [8.9e-14, 9e-14]}}, "on_G₀W₀'s_levels": {"G₀W₀_levels_[binding_eV,kinetic_eV,electrons,make-up]": [[8.1, 96.0, 1, "82% Ti 3d"], [9.7, 37.4, 3, "85% C 2p"], [9.9, 35.8, 1, "85% C 2p"], [13.8, 41.8, 2, "70% C 2p"], [13.8, 52.3, 2, "52% C 2p, 32% F 2p"], [13.8, 80.2, 2, "89% F 2p"], [14.0, 66.0, 2, "62% F 2p, 27% C 2p"], [14.2, 53.0, 4, "47% C 2p, 34% F 2p"], [14.2, 77.1, 4, "83% F 2p"], [14.5, 37.3, 2, "66% C 2p, 26% H 1s"], [14.8, 74.4, 2, "64% F 2p"], [14.9, 58.4, 2, "50% F 2p, 40% C 2p"], [18.2, 26.7, 2, "56% C 2p, 29% H 1s"], [18.7, 36.8, 4, "49% C 2p, 25% C 2s"], [23.2, 42.3, 4, "55% C 2s, 29% C 2p"], [27.7, 39.7, 2, "63% C 2s, 24% C 2p"], [34.7, 108.8, 4, "90% F 2s"], [43.7, 64.8, 2, "98% Ti 3p", "DFT's"], [45.0, 64.7, 4, "96% Ti 3p", "DFT's"], [69.7, 36.8, 2, "97% Ti 3s", "DFT's"], [280.4, 435.4, 10, "99% C 1s", "DFT's"], [672.5, 1012.9, 4, "100% F 1s", "DFT's"]], "BEB_cross_section_Å²": {"10 eV": 0.159, "12 eV": 0.785, "15 eV": 1.98, "20 eV": 5.33, "30 eV": 10.5, "50 eV": 15.3, "70 eV": 16.7, "100 eV": 16.8, "200 eV": 14.1, "500 eV": 8.64, "1000 eV": 5.34}, "its_peak": {"eV": 86, "Å²": 16.9}, "BEB_rate_coefficient_for_Maxwellian_electrons_m³_per_s": {"kT = 2 eV": 4.1e-16, "kT = 3 eV": 3.1e-15, "kT = 5 eV": 2e-14, "kT = 10 eV": 1.1e-13}, "agreement": "Its first level, at 8.10 eV, is 2% above ωB97M-V's vertical ionisation energy. Its peak is 15% above that on Hartree–Fock's levels, and its rate at kT = 3 eV is 17% above theirs."}, "in_ωB97M-V": {"dipole_moment_D": 2.74, "mean_polarisability_Å³": 11.9}, "atoms_in_ωB97X-D3(BJ)_Å": "Ti 0.000 0.000 0.000; C 1.349 1.571 1.065; C 1.623 0.319 1.684; C 2.189 -0.537 0.714; C 2.276 0.180 -0.512; C 1.777 1.488 -0.286; H 0.907 2.443 1.548; H 1.383 0.047 2.712; H 2.467 -1.580 0.868; H 2.663 -0.206 -1.455; H 1.673 2.269 -1.039; F -0.901 0.755 -1.364; F -0.828 -1.330 0.888", "run_times": ["ωB97X-D3(BJ) relaxations of a neutral species, with its vibrations, and its single points in four functionals and with spin–orbit coupling, and its ions at that structure, its Hartree–Fock orbitals and its dipole in small fields, in PySCF (13 atoms): 976 s on 8 vCPUs (Intel Xeon).", "ωB97X-D3(BJ) single points of a neutral and its cation, with the neutral's Hartree–Fock orbitals and G0W0 levels, in PySCF (13 atoms): 323 s on 8 vCPUs (AMD EPYC)."]}